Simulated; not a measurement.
{"material": "PbZrO₃/SrZr₀.₅Sn₀.₅O₃ on BaSnO₃(001)", "family": "junctions of perovskite oxides", "design": {"substrate": "BaSnO3", "face": "001", "first": "PbZrO3", "second": "SrZr0.5Sn0.5O3"}, "junction": "PbZrO₃/SrZr₀.₅Sn₀.₅O₃ on BaSnO₃(001)", "structure": "perovskite", "substrate": "BaSnO₃", "face": "(001)", "method": {"program": "dft", "version": "0.2.0 for most permittivities and relaxations of superlattices", "settings": "PAW at 520 eV. Each layer is relaxed in r²SCAN as a strained bulk crystal. Its band edges are those of a dielectric-dependent hybrid, which is PBE0 with its share of exact exchange set once to the inverse of the layer's electronic permittivity in r²SCAN. r²SCAN adds the shifts from a finer k-mesh and from spin–orbit coupling. The potentials at the atoms of an r²SCAN superlattice line up the two layers, whose middles are held while the interfaces relax, and the barriers are the mean of its two interfaces'."}, "check_against_measurements": {"summary": "The barrier for holes was compared with five measured junctions (Schafranek et al., 2011; Treske et al., 2015; Baniecki et al., 2017; Kim et al., 2019; Hoffmann et al., 2026), which are too few for a verdict. Two of the five are photoemission values that their authors think 0.3 and 0.4 eV too small, and two more junctions were left out since laboratories disagree. Its mean error was 0.58 eV in a value, more than the measured values' mean size of 0.34 eV, and 0.43 eV in a change between two junctions, which beats predicting no change (0.73 eV) only through one of the five. Two barriers calculated as 1.1 eV were measured as 0.16 and 0.30 eV, and one calculated as −0.54 eV as 0.15 eV. HSE06, which hadn't been chosen beforehand, did better on the same five, with 0.37 eV in a value and 0.16 eV in a change. The barrier for electrons did worse than predicting no change, with a mean error of 1.2 eV on six junctions, whose values were derived from valence offsets and gaps, or from tunnelling fits that their authors call underestimates (Kim et al., 2017 and 2019; Cho et al., 2021). Alloys and the gaps are unchecked.", "properties": {"barrier for holes": {"bar": "missed, with too few cases, an error in a change of 0.43 eV, against a bar of 0.35 and 0.73 for predicting no change, and an error in a value of 0.58 eV, against a bar of 0.17", "least_change_taken_as_resolved": "0.75 eV"}}, "failed": {"barrier for electrons": "an error in a change of 0.83 eV, against a bar of 0.13 and 0.27 for predicting no change"}}, "warnings": "An alloy is one small ordered cell, the interfaces are undoped, and the atoms don't vibrate. Whether a layer could be grown, or would relax its strain, separate or take another structure, is untested. Each bulk layer keeps a centre of inversion, so a ferroelectric is calculated unpolarised. The superlattice's free planes can polarise. In five junctions with a titanate, barring their moves in the plane changed the r²SCAN line-up by up to 0.05 eV. Relaxed in the DFT code's r²SCAN, eleven alloys' lattice constants lay from 0.1% below to 0.8% above the interpolated ones, so an alloy's strains can be out by that much. Two B cations in equal amounts are in rock-salt order, whose gap may be far from a random alloy's. The layers share an AO plane at one interface and a BO₂ plane at the other, and the barriers are the mean of the two. Those planes leave no charge even where the cations' valences differ, so any electron gas is left out.", "definitions": "The barrier for electrons is the second layer's conduction edge less the first's, and that for holes is the first's valence edge less the second's. Of the four methods, the last is the result, and the only one that the check against measurements speaks of. The substrate only sets the lattice in the plane. Strain is positive under tension, against a lattice that in an alloy is interpolated linearly between calculated ones.", "barriers_from_the_first_layer_into_the_second_eV": {"r²SCAN": {"electrons": 0.82, "holes": 0.701}, "HSE06": {"electrons": 0.961, "holes": 1.026}, "dielectric-dependent hybrid": {"electrons": 1.201, "holes": 1.406}, "that hybrid with spin–orbit coupling": {"electrons": 1.543, "holes": 1.398}}, "calculated_alignment": "straddling (type I)", "layers": [{"material": "PbZrO₃", "is_an_ordered_model_of_an_alloy": false, "strains_along_the_cell_vectors_in_the_plane_percent": [-0.07, -0.07], "principal_strains_in_the_plane_percent": [-0.07, -0.07], "strain_along_the_growth_percent": -0.04, "mean_bonds_A": {"Zr–O": 2.107}, "mean_B_O_B_angles_degrees": {"in the plane": 157.2, "across the plane": 157.5}, "electronic_permittivity_r2scan": 5.93, "share_of_exact_exchange": 0.169, "orbitals_of_the_edges_r2scan": {"valence": {"O 2p": 0.764, "Pb 6s": 0.227, "Pb 6p": 0.005}, "conduction": {"O 2s": 0.128, "O 2p": 0.054, "Zr 4s": 0.01, "Zr 5s": 0.012, "Zr 4d": 0.199, "Pb 6p": 0.596}}, "gap_eV": {"r²SCAN": 3.143, "HSE06": 3.731, "dielectric-dependent hybrid": 3.851, "that hybrid with spin–orbit coupling": 3.521}, "structure_before_relaxing_A": {"symbols": ["O", "O", "O", "O", "O", "O", "O", "O", "O", "O", "O", "O", "Zr", "Zr", "Zr", "Zr", "Pb", "Pb", "Pb", "Pb"], "cell": [[5.842, 0.0, 0.0], [0.0, 5.842, 0.0], [0.0, 0.0, 8.270396]], "positions": [[1.31445, 1.60655, -0.206772], [4.23545, 1.31445, 0.206772], [1.60655, 4.52755, -0.206772], [4.52755, 4.23545, 0.206772], [0.292083, 0.0, 2.067599], [2.628917, 2.921, 2.067599], [1.31445, 1.60655, 4.34197], [4.23545, 1.31445, 3.928426], [1.60655, 4.52755, 4.34197], [4.52755, 4.23545, 3.928426], [-0.292083, 0.0, 6.202797], [3.213083, 2.921, 6.202797], [0.0, 0.0, 0.0], [2.921, 2.921, 0.0], [0.0, 0.0, 4.135198], [2.921, 2.921, 4.135198], [2.921, 0.0, 2.067599], [0.0, 2.921, 2.067599], [2.921, 0.0, 6.202797], [0.0, 2.921, 6.202797]]}, "structure_after_relaxing_A": {"symbols": ["O", "O", "O", "O", "O", "O", "O", "O", "O", "O", "O", "O", "Zr", "Zr", "Zr", "Zr", "Pb", "Pb", "Pb", "Pb"], "cell": [[5.842, 0.0, 0.0], [0.0, 5.842, 0.0], [0.0, 0.0, 8.26385]], "positions": [[1.262907, 1.655976, 7.954546], [4.183907, 1.265024, 0.309303], [1.658093, 4.576976, 7.954546], [4.579093, 4.186024, 0.309303], [0.408016, 0.047808, 2.065962], [2.512984, 2.968808, 2.065962], [1.262907, 1.655976, 4.441228], [4.183907, 1.265024, 3.822622], [1.658093, 4.576976, 4.441228], [4.579093, 4.186024, 3.822622], [5.433984, -0.047808, 6.197887], [3.329016, 2.873192, 6.197887], [0.0, -0.0, -0.0], [2.921, 2.921, -0.0], [0.0, -0.0, 4.131925], [2.921, 2.921, 4.131925], [2.961303, -0.076119, 2.065962], [-0.040303, 2.844881, 2.065962], [2.880697, 0.076119, 6.197887], [0.040303, 2.997119, 6.197887]]}}, {"material": "SrZr₀.₅Sn₀.₅O₃", "is_an_ordered_model_of_an_alloy": true, "strains_along_the_cell_vectors_in_the_plane_percent": [1.28, 1.28], "principal_strains_in_the_plane_percent": [1.28, 1.28], "strain_along_the_growth_percent": -0.9, "mean_bonds_A": {"Zr–O": 2.099, "Sn–O": 2.074}, "mean_B_O_B_angles_degrees": {"in the plane": 159.9, "across the plane": 156.5}, "electronic_permittivity_r2scan": 4.02, "share_of_exact_exchange": 0.248, "orbitals_of_the_edges_r2scan": {"valence": {"O 2p": 0.993}, "conduction": {"O 2s": 0.122, "O 2p": 0.109, "Zr 5s": 0.016, "Zr 4d": 0.421, "Sn 5s": 0.329}}, "gap_eV": {"r²SCAN": 4.664, "HSE06": 5.718, "dielectric-dependent hybrid": 6.459, "that hybrid with spin–orbit coupling": 6.462}, "structure_before_relaxing_A": {"symbols": ["O", "O", "O", "O", "O", "O", "O", "O", "O", "O", "O", "O", "Zr", "Sn", "Sn", "Zr", "Sr", "Sr", "Sr", "Sr"], "cell": [[5.842, 0.0, 0.0], [0.0, 5.842, 0.0], [0.0, 0.0, 8.094848]], "positions": [[1.31445, 1.60655, -0.202376], [4.23545, 1.31445, 0.202376], [1.60655, 4.52755, -0.202376], [4.52755, 4.23545, 0.202376], [0.292093, 0.0, 2.023712], [2.628907, 2.921, 2.023712], [1.31445, 1.60655, 4.2498], [4.23545, 1.31445, 3.845048], [1.60655, 4.52755, 4.2498], [4.52755, 4.23545, 3.845048], [-0.292093, 0.0, 6.071136], [3.213093, 2.921, 6.071136], [0.0, 0.0, 0.0], [2.921, 2.921, 0.0], [0.0, 0.0, 4.047424], [2.921, 2.921, 4.047424], [2.921, 0.0, 2.023712], [0.0, 2.921, 2.023712], [2.921, 0.0, 6.071136], [0.0, 2.921, 6.071136]]}, "structure_after_relaxing_A": {"symbols": ["O", "O", "O", "O", "O", "O", "O", "O", "O", "O", "O", "O", "Zr", "Sn", "Sn", "Zr", "Sr", "Sr", "Sr", "Sr"], "cell": [[5.842, 0.0, 0.0], [0.0, 5.842, 0.0], [-0.006706, 0.0, 8.083263]], "positions": [[1.311002, 1.619808, 7.786567], [4.218721, 1.314305, 0.294231], [1.616574, 4.527695, 7.789031], [4.524292, 4.222192, 0.296695], [0.410117, 0.081592, 2.037004], [2.50753, 3.002592, 2.004627], [1.294368, 1.606695, 4.335863], [4.235355, 1.301192, 3.744936], [1.599939, 4.540808, 4.338327], [4.540926, 4.235305, 3.7474], [5.425177, -0.081592, 6.046258], [3.327764, 2.839408, 6.078636], [0.0, 0.0, -0.0], [2.921, 2.921, -0.0], [-0.003353, 0.0, 4.041631], [2.917647, 2.921, 4.041631], [2.951388, -0.140867, 2.016662], [-0.033741, 2.780133, 2.02497], [2.883907, 0.140867, 6.066601], [0.027035, 3.061867, 6.058293]]}}], "superlattice": {"thicknesses_A": {"PbZrO₃": 22.7, "SrZr₀.₅Sn₀.₅O₃": 26.3}, "atoms_held": [1, 3, 6, 8, 11, 14, 17, 20, 23, 26, 29, 31, 34, 36, 39, 42, 45, 48, 51, 53, 56, 59, 63, 66, 70, 73, 76, 79, 82, 85, 89, 92, 95, 98, 102, 105, 108, 111, 115, 118], "structure_before_relaxing_A": {"symbols": ["O", "O", "O", "O", "O", "O", "O", "O", "O", "O", "O", "O", "O", "O", "O", "O", "O", "O", "O", "O", "O", "O", "O", "O", "O", "O", "O", "O", "O", "O", "O", "O", "O", "Zr", "Zr", "Zr", "Zr", "Zr", "Zr", "Zr", "Zr", "Zr", "Zr", "Zr", "Pb", "Pb", "Pb", "Pb", "Pb", "Pb", "Pb", "Pb", "Pb", "Pb", "Pb", "O", "O", "O", "O", "O", "O", "O", "O", "O", "O", "O", "O", "O", "O", "O", "O", "O", "O", "O", "O", "O", "O", "O", "O", "O", "O", "O", "O", "O", "O", "O", "O", "O", "O", "O", "O", "O", "O", "O", "Zr", "Zr", "Zr", "Sn", "Sn", "Sn", "Sn", "Sn", "Sn", "Sn", "Zr", "Zr", "Zr", "Sr", "Sr", "Sr", "Sr", "Sr", "Sr", "Sr", "Sr", "Sr", "Sr", "Sr", "Sr", "Sr"], "cell": [[5.842, 0.0, 0.0], [0.0, 5.842, 0.0], [-0.021794, 0.0, 48.996192]], "positions": [[1.241112, 1.655976, 48.686889], [1.262907, 1.655976, 7.954546], [1.262907, 1.655976, 16.218396], [4.183907, 1.265024, 8.573153], [4.183907, 1.265024, 16.837003], [1.636298, 4.576976, 48.686889], [1.658093, 4.576976, 7.954546], [1.658093, 4.576976, 16.218396], [4.579093, 4.186024, 8.573153], [4.579093, 4.186024, 16.837003], [0.408016, 0.047808, 2.065962], [0.408016, 0.047808, 10.329812], [0.408016, 0.047808, 18.593662], [2.512984, 2.968808, 2.065962], [2.512984, 2.968808, 10.329812], [2.512984, 2.968808, 18.593662], [1.262907, 1.655976, 4.441228], [1.262907, 1.655976, 12.705078], [1.262907, 1.655976, 20.968928], [4.183907, 1.265024, 3.822622], [4.183907, 1.265024, 12.086472], [4.183907, 1.265024, 20.350322], [1.658093, 4.576976, 4.441228], [1.658093, 4.576976, 12.705078], [1.658093, 4.576976, 20.968928], [4.579093, 4.186024, 3.822622], [4.579093, 4.186024, 12.086472], [4.579093, 4.186024, 20.350322], [5.433984, 5.794192, 6.197887], [5.433984, 5.794192, 14.461737], [3.329016, 2.873192, 6.197887], [3.329016, 2.873192, 14.461737], [3.329016, 2.873192, 22.725587], [-0.0, -0.0, 0.0], [-0.0, -0.0, 8.26385], [-0.0, -0.0, 16.5277], [2.921, 2.921, 8.26385], [2.921, 2.921, 16.5277], [-0.0, -0.0, 4.131925], [-0.0, -0.0, 12.395775], [-0.0, -0.0, 20.659625], [2.921, 2.921, 4.131925], [2.921, 2.921, 12.395775], [2.921, 2.921, 20.659625], [2.961303, 5.765881, 2.065962], [2.961303, 5.765881, 10.329812], [2.961303, 5.765881, 18.593662], [5.801697, 2.844881, 2.065962], [5.801697, 2.844881, 10.329812], [5.801697, 2.844881, 18.593662], [2.880697, 0.076119, 6.197887], [2.880697, 0.076119, 14.461737], [0.040303, 2.997119, 6.197887], [0.040303, 2.997119, 14.461737], [0.040303, 2.997119, 22.725587], [1.316031, 1.619808, 24.449707], [1.309325, 1.619808, 32.53297], [1.302619, 1.619808, 40.616233], [4.217044, 1.314305, 25.040634], [4.210338, 1.314305, 33.123897], [4.203632, 1.314305, 41.20716], [4.218721, 1.314305, 0.294231], [1.621603, 4.527695, 24.452171], [1.614897, 4.527695, 32.535434], [1.608191, 4.527695, 40.618697], [4.522615, 4.222192, 25.043098], [4.515909, 4.222192, 33.126361], [4.509203, 4.222192, 41.209624], [4.524292, 4.222192, 0.296695], [0.40844, 0.081592, 26.783407], [0.401734, 0.081592, 34.86667], [0.395028, 0.081592, 42.949933], [2.505853, 3.002592, 26.75103], [2.499147, 3.002592, 34.834293], [2.492441, 3.002592, 42.917556], [1.292691, 1.606695, 29.082266], [1.285985, 1.606695, 37.165529], [1.279279, 1.606695, 45.248792], [4.233678, 1.301192, 28.491339], [4.226972, 1.301192, 36.574602], [4.220266, 1.301192, 44.657865], [1.598262, 4.540808, 29.08473], [1.591556, 4.540808, 37.167993], [1.58485, 4.540808, 45.251256], [4.539249, 4.235305, 28.493803], [4.532543, 4.235305, 36.577066], [4.525837, 4.235305, 44.660329], [5.430206, 5.760408, 22.709398], [5.4235, 5.760408, 30.792661], [5.416794, 5.760408, 38.875924], [5.410088, 5.760408, 46.959187], [3.326087, 2.839408, 30.825039], [3.319381, 2.839408, 38.908302], [3.312675, 2.839408, 46.991565], [-0.001677, -0.0, 24.746403], [-0.008383, -0.0, 32.829666], [-0.015089, -0.0, 40.912929], [2.919323, 2.921, 24.746403], [2.912617, 2.921, 32.829666], [2.905911, 2.921, 40.912929], [2.921, 2.921, 0.0], [-0.00503, -0.0, 28.788034], [-0.011736, -0.0, 36.871297], [-0.018442, -0.0, 44.95456], [2.91597, 2.921, 28.788034], [2.909264, 2.921, 36.871297], [2.902558, 2.921, 44.95456], [2.949711, 5.701133, 26.763065], [2.943005, 5.701133, 34.846328], [2.936299, 5.701133, 42.929591], [5.806582, 2.780133, 26.771373], [5.799876, 2.780133, 34.854636], [5.79317, 2.780133, 42.937899], [2.888936, 0.140867, 22.729741], [2.88223, 0.140867, 30.813004], [2.875524, 0.140867, 38.896267], [2.868818, 0.140867, 46.97953], [0.025358, 3.061867, 30.804696], [0.018652, 3.061867, 38.887959], [0.011946, 3.061867, 46.971222]]}, "structure_after_relaxing_A": {"symbols": ["O", "O", "O", "O", "O", "O", "O", "O", "O", "O", "O", "O", "O", "O", "O", "O", "O", "O", "O", "O", "O", "O", "O", "O", "O", "O", "O", "O", "O", "O", "O", "O", "O", "Zr", "Zr", "Zr", "Zr", "Zr", "Zr", "Zr", "Zr", "Zr", "Zr", "Zr", "Pb", "Pb", "Pb", "Pb", "Pb", "Pb", "Pb", "Pb", "Pb", "Pb", "Pb", "O", "O", "O", "O", "O", "O", "O", "O", "O", "O", "O", "O", "O", "O", "O", "O", "O", "O", "O", "O", "O", "O", "O", "O", "O", "O", "O", "O", "O", "O", "O", "O", "O", "O", "O", "O", "O", "O", "O", "Zr", "Zr", "Zr", "Sn", "Sn", "Sn", "Sn", "Sn", "Sn", "Sn", "Zr", "Zr", "Zr", "Sr", "Sr", "Sr", "Sr", "Sr", "Sr", "Sr", "Sr", "Sr", "Sr", "Sr", "Sr", "Sr"], "cell": [[5.842, 0.0, 0.0], [0.0, 5.842, 0.0], [-0.021794, 0.0, 48.996192]], "positions": [[1.34024, 1.569432, 48.674136], [1.262907, 1.655976, 7.954546], [1.261026, 1.658536, 16.212351], [4.183907, 1.265024, 8.573153], [4.191148, 1.271415, 16.822093], [1.553517, 4.471095, 48.67689], [1.658093, 4.576976, 7.954546], [1.649498, 4.568985, 16.232476], [4.579093, 4.186024, 8.573153], [4.582518, 4.184706, 16.820497], [0.285951, -0.161346, 2.065699], [0.408016, 0.047808, 10.329812], [0.373715, 0.162094, 18.593982], [2.624352, 2.766985, 2.039167], [2.512984, 2.968808, 10.329812], [2.516163, 2.805977, 18.596701], [1.321411, 1.586527, 4.434394], [1.262907, 1.655976, 12.705078], [1.296026, 1.629541, 20.980876], [4.167805, 1.231919, 3.882983], [4.183907, 1.265024, 12.086472], [4.181025, 1.260016, 20.390766], [1.595804, 4.504599, 4.440915], [1.658093, 4.576976, 12.705078], [1.680645, 4.594104, 20.95177], [4.585936, 4.156238, 3.88426], [4.579093, 4.186024, 12.086472], [4.576045, 4.193765, 20.388205], [5.42662, 5.728231, 6.201003], [5.433984, 5.794192, 14.461737], [3.327555, 2.814694, 6.192111], [3.329016, 2.873192, 14.461737], [3.287812, 2.815471, 22.723277], [0.028812, 0.044152, -0.012917], [0.0, 0.0, 8.26385], [0.00024, -0.014677, 16.519299], [2.921, 2.921, 8.26385], [2.931466, 2.946417, 16.52564], [0.001094, 0.053862, 4.146872], [0.0, 0.0, 12.395775], [0.016793, -0.051544, 20.659954], [2.918217, 2.972629, 4.136758], [2.921, 2.921, 12.395775], [2.927196, 2.95868, 20.663681], [2.992552, 6.090794, 2.037438], [2.961303, 5.765881, 10.329812], [2.97905, 5.946695, 18.618487], [5.771101, 3.18759, 2.035249], [5.801697, 2.844881, 10.329812], [5.843389, 2.737251, 18.582835], [2.890712, 0.174612, 6.18605], [2.880697, 0.076119, 14.461737], [0.031003, 3.099718, 6.186148], [0.040303, 2.997119, 14.461737], [0.058151, 2.762114, 22.72755], [1.339802, 1.610727, 24.469489], [1.309325, 1.619808, 32.53297], [1.30248, 1.620689, 40.615309], [4.237762, 1.33383, 25.06], [4.210338, 1.314305, 33.123897], [4.20353, 1.313699, 41.205749], [4.198534, 1.286948, 0.217036], [1.659999, 4.559022, 24.48767], [1.614897, 4.527695, 32.535434], [1.608983, 4.528533, 40.619836], [4.501307, 4.251677, 25.066433], [4.515909, 4.222192, 33.126361], [4.510443, 4.221912, 41.209277], [4.533109, 4.195473, 0.232965], [0.406792, 0.092474, 26.785531], [0.401734, 0.081592, 34.86667], [0.393799, 0.085385, 42.947553], [2.507364, 2.995533, 26.75288], [2.499147, 3.002592, 34.834293], [2.495925, 3.002081, 42.915572], [1.291325, 1.607342, 29.081976], [1.285985, 1.606695, 37.165529], [1.275469, 1.611974, 45.244766], [4.233693, 1.299086, 28.499595], [4.226972, 1.301192, 36.574602], [4.216707, 1.295388, 44.664435], [1.601746, 4.543747, 29.084956], [1.591556, 4.540808, 37.167993], [1.589824, 4.546307, 45.241573], [4.544152, 4.230536, 28.493429], [4.532543, 4.235305, 36.577066], [4.531953, 4.232289, 44.664296], [5.445775, 5.97359, 22.708591], [5.424248, 5.75764, 30.794164], [5.416794, 5.760408, 38.875924], [5.421665, 5.755632, 46.959015], [3.324963, 2.839647, 30.825955], [3.319381, 2.839408, 38.908302], [3.302252, 2.848561, 46.987577], [-0.001651, -0.054349, 24.754107], [-0.008383, 0.0, 32.829666], [-0.014994, 0.000653, 40.91098], [2.932649, 2.925262, 24.74769], [2.912617, 2.921, 32.829666], [2.906725, 2.921015, 40.911691], [2.911298, 2.945219, -0.00269], [-0.005205, -0.003533, 28.790714], [-0.011736, 0.0, 36.871297], [-0.014665, 0.001775, 44.950675], [2.916349, 2.92212, 28.787653], [2.909264, 2.921, 36.871297], [2.901369, 2.920091, 44.953718], [2.945934, 5.711409, 26.767272], [2.943005, 5.701133, 34.846328], [2.937042, 5.699696, 42.927917], [5.805361, 2.750438, 26.775654], [5.799876, 2.780133, 34.854636], [5.794896, 2.780709, 42.935858], [2.905999, 0.149993, 22.728662], [2.882147, 0.142504, 30.8137], [2.875524, 0.140867, 38.896267], [2.884626, 0.131918, 46.974113], [0.024896, 3.060503, 30.804645], [0.018652, 3.061867, 38.887959], [0.006631, 3.077582, 46.965627]]}}, "run_times": ["r²SCAN relaxation of a strained layer in the DFT code, 4 runs (20 atoms): 22 to 48 s each on 16 vCPUs (AMD EPYC).", "r²SCAN bands and permittivity of a strained layer in the DFT code, 2 runs (20 atoms): 64 to 66 s each on 16 vCPUs (AMD EPYC).", "r²SCAN, HSE06, dielectric-dependent hybrid and spin–orbit levels of a strained layer in the DFT code, 2 runs (20 atoms): 110 to 124 s each on 16 vCPUs (AMD EPYC).", "r²SCAN relaxation of the superlattice (120 atoms): 356 s on 16 vCPUs (Intel Xeon)."]}